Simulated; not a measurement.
{"formula": "Sr2Au3Al4Ge", "space_group": "P-4m2", "property": "Bader charges", "method": {"name": "r²SCAN, with Bader's analysis of the density", "program": "our DFT code", "known_error": "In our tests on over 100 crystals, our DFT code's and VASP's mean charges of an element differed by 0.01 e in the median, and by about 0.3 e at most, in perchlorates, where our DFT code's match a calculation with all the electrons."}, "notes": ["Sites are numbered by element in the order of the structure's list, and are given only where an element's atoms differ by 0.05 e or more.", "A Bader charge is not an oxidation state: in a salt it's usually smaller, and in an alloy it also counts how the atoms share the space.", "Our own script averages the atoms' charges, and gives any maximum of the density on a bond between two like atoms of a non-metal or metalloid to those atoms.", "Electrons between the atoms, as in an electride, count as an atom's unless the density has a maximum there.", "The values leave out spin–orbit coupling."], "structure": {"cell": {"a": 4.464, "c": 10.624}, "sites": [["Sr", "2g", 0, 0.5, 0.2479], ["Au", "1a", 0, 0, 0], ["Au", "2g", 0, 0.5, 0.6276], ["Al", "1c", 0.5, 0.5, 0.5], ["Al", "1d", 0, 0, 0.5], ["Al", "2g", 0, 0.5, 0.8675], ["Ge", "1b", 0.5, 0.5, 0]], "relaxed_in": "r²SCAN", "starting_structure": "a calculated one from the Alexandria database"}, "values": {"mean_charges_e": {"Sr": 1.39, "Au": -2.5, "Al": 1.5, "Ge": -1.3}, "charges_of_unlike_sites_e": {"Au1": -1.87, "Au2": -2.82, "Al1": 1.55, "Al2": 1.54, "Al3": 1.46}, "mean_basin_volumes_Å3": {"Sr": 18.7, "Au": 35.2, "Al": 10.4, "Ge": 27.3}}, "ground_state": {"method": "r²SCAN", "program": "our DFT code", "energy_above_hull_meV_per_atom": 37, "magnetic_order": "none"}, "run_times": {"this_property": ["Our DFT code, r²SCAN single point with Bader charges (10 atoms, 432 k-points): 35 s on 4 vCPUs (AMD EPYC)."]}}